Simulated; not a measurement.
{"formula": "TaAuAl", "space_group": "I4mm", "property": "relaxed structure and formation energy", "method": {"name": "r²SCAN", "program": "our DFT code", "known_error": "On alloys and other crystals with few anions or none in our tests, it missed measured formation enthalpies by 0.05 eV per atom and volumes by 1.5% on average. Its competing phases and elements may have used any of our builds. Put on one zero, their energies agreed within 0.13 meV per atom in nine of ten, but about one magnetic run in fifty ended in another state."}, "notes": ["A learned potential took the relaxation's first steps, and DFT finished it. No distortion of lower symmetry was looked for, except any that an order of spins or orbitals brings, so the crystal may be unstable against one.", "The values with spin–orbit coupling rest on a further run, with no atom moved. All the others leave it out. In our tests on six compounds, our DFT code and VASP differed by 0.01 eV per atom on average in the coupling's effect on the formation energy.", "The hull is built from a list of measured and predicted phases of these elements, in the same method. Most of those were relaxed by a learned potential and then loosely by DFT, which in a few left the potential's cell as it was.", "In our tests the cohesive energies of 22 transition metals missed by 0.4 eV per atom on average, and a compound carries its elements' errors in proportion.", "The states at the Fermi level are averaged over about 0.1 eV.", "The formation energy is relative to bcc Ta, fcc Au and fcc Al."], "values": {"formation_energy_eV_per_atom": -0.256, "energy_above_hull_meV_per_atom": 86, "cohesive_energy_eV_per_atom": 5.25, "band_gap_eV": 0.0, "states_at_fermi_level_per_eV_per_atom": 0.56, "unenhanced_sommerfeld_coefficient_mJ_per_K2_per_mol_of_atoms": 1.33, "density_g_per_cm3": 13.62, "volume_Å3_per_atom": 16.46, "magnetic_order": "none", "formation_energy_with_spin_orbit_eV_per_atom": -0.276, "band_gap_with_spin_orbit_eV": 0.0, "states_at_fermi_level_with_spin_orbit_per_eV_per_atom": 0.54, "dimensions_of_bonding": 3, "is_polar": true, "nearest_neighbours_Å": {"Au–Al": 2.7, "Ta–Al": 2.81}, "neighbours": {"Ta": "4 Al at 2.81 Å, 4 Au at 2.92 Å and 4 Ta at 2.97 Å [cuboctahedron]", "Au": "4 Al at 2.70 Å, 4 Ta at 2.92 Å and 4 Au at 2.97 Å [cuboctahedron]", "Al": "4 Au at 2.70 Å, 4 Ta at 2.81 Å and 4 Al at 2.97 Å [cuboctahedron]"}, "lowest_mixture_of_other_formulas": [{"formula": "Ta2AuAl3", "space_group": "P6_3/mmc", "share_of_atoms": 0.507, "formation_energy_eV_per_atom": -0.431, "structure_is_from": "Alexandria"}, {"formula": "Ta3Au2", "space_group": "I4/mmm", "share_of_atoms": 0.274, "formation_energy_eV_per_atom": -0.172, "structure_is_by_analogy": true}, {"formula": "Au7Al4", "space_group": "P2_1/m", "share_of_atoms": 0.219, "formation_energy_eV_per_atom": -0.349, "structure_is_from": "our own calculations"}], "energy_above_that_mixture_meV_per_atom": 86}, "structure": {"cell": {"a": 2.969, "c": 11.201}, "sites": [["Ta", "2a", 0, 0, 0], ["Au", "2a", 0, 0, 0.3183], ["Al", "2a", 0, 0, 0.6671]], "relaxed_in": "r²SCAN", "before_relaxation": {"source": "a calculated one from the Alexandria database", "space_group": "I4mm", "cell": {"a": 2.887, "c": 12.166}, "sites": [["Ta", "2a", 0, 0, 0], ["Au", "2a", 0, 0, 0.3234], ["Al", "2a", 0, 0, 0.6635]]}}, "notes_on_the_results": {"notes": ["Another structure of this formula, one built by analogy with a form of TaCuAl, in space group Amm2, lies 73 meV per atom above the crystal.", "No lower state came from starting with parallel or opposed spins."]}, "run_times": {"relaxation_and_ground_state": ["The learned potential PET-MAD, first guess at the structure, which DFT may not use (3 atoms): 10 s on 4 vCPUs (AMD EPYC).", "Our DFT code, r²SCAN single point, 9 runs: from 4 s (3 atoms, 784 k-points, light settings) to 26 s (6 atoms, 400 k-points, spin-polarised, light settings) on 4 vCPUs (Intel Xeon), summing to 1.8 min.", "Our DFT code, r²SCAN relaxation (3 atoms, 800 k-points, 6 steps): 9 s on 4 vCPUs (Intel Xeon).", "Our DFT code, r²SCAN relaxation (3 atoms, 4,096 k-points, 5 steps): 15 s on 16 vCPUs (Intel Xeon).", "Our DFT code, r²SCAN single point with band energies (3 atoms, 1,125 k-points, bands at 351 k-points): 16 s on 4 vCPUs (Intel Xeon).", "Our DFT code, r²SCAN single point with density of states (3 atoms, 3,087 k-points): 17 s on 4 vCPUs (Intel Xeon).", "Our DFT code, r²SCAN+SOC single point with density of states (3 atoms, 3,087 k-points): 21 s on 16 vCPUs (Intel Xeon).", "Together these used 20 vCPU-minutes."]}}